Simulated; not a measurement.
{"formula": "Ba2CuBr6", "space_group": "P2_1/c", "property": "magnetic ground state among collinear orders", "method": {"name": "r²SCAN+rVV10", "program": "dft", "known_error": "On insulators without a U in our tests, it told rightly whether a magnet has a net moment or is an antiferromagnet in 124 of 135, missed measured ordered moments by 0.4 μB on average, and gave an order to 9 of 22 that really have none. Its competing phases and elements may have used any of our builds. Put on one zero, their energies agreed within 0.13 meV per atom in nine of ten, but about one magnetic run in fifty ended in another state."}, "notes": ["The moments are spins alone, and a site's is that within a sphere whose radius is about 0.4 of its atom's shortest bond.", "A label such as Br1 counts that element's sites, in the structure's order.", "Without a U, the gap in r²SCAN+rVV10 of a compound with moments on an open d shell can be several times too narrow."], "caution": "Some of these results are doubtful; see the notes after them.", "structure": {"cell": {"a": 6.717, "b": 8.476, "c": 11.897, "beta": 123.42}, "sites": [["Ba", "4e", 0.2934, 0.1122, 0.7384], ["Cu", "2a", 0, 0, 0], ["Br", "4e", 0.1587, 0.01, 0.2396], ["Br", "4e", 0.2254, 0.6832, 0.046], ["Br", "4e", 0.3516, 0.1536, 0.0389]], "relaxed_in": "r²SCAN+rVV10", "starting_structure": "a calculated one from the Alexandria database"}, "values": {"magnetic_order": "ferromagnetic", "kind_of_order_is_decided_in_this_method": false, "net_moment_μB_per_formula_unit": 1.0, "magnetisation_T": 0.041, "site_moments_μB": {"Cu": 0.5, "Br1": 0.08, "Br3": 0.09}, "list_of_orders": [{"order": "parallel spins", "energy_meV_per_magnetic_atom": 0}, {"order": "spins opposed in all of the Cu–Cu pairs at 6.72 Å and all at 7.30 Å", "energy_meV_per_magnetic_atom": 0.2}, {"order": "spins opposed in none of the Cu–Cu pairs at 6.72 Å and half at 7.30 Å", "energy_meV_per_magnetic_atom": 0.3}, {"order": "spins opposed in all of the Cu–Cu pairs at 6.72 Å and none at 7.30 Å", "energy_meV_per_magnetic_atom": 0.4}]}, "ground_state": {"method": "r²SCAN+rVV10", "program": "dft", "energy_above_hull_meV_per_atom": 16}, "notes_on_the_results": {"notes": ["By their coarse meshes of k-points, the list's energies can be several meV off.", "The lowest orders that were compared lie within 1 meV per magnetic atom of each other, so in this method the crystal would order only below about 10 K, if at all, unless other pairs of spins couple more strongly.", "The magnetic order is undecided, since the lowest states are too close to rank with confidence. One of them has opposed spins and no net moment, and the values are for another.", "This is the lowest state found from seven collinear starts. The list's distances and energies, per Cu, are from rougher runs with fewer k-points, on the structure relaxed from parallel spins. With the full k-points, and relaxed only where that promised a gain, the best other state lies 0.2 meV per Cu higher. In the rougher runs, an opposed order at +1.2 meV per Cu has a gap in r²SCAN+rVV10 that is 0.08 eV narrower than parallel spins'. The list leaves out further states, from +0.5 up."]}}